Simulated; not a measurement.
{"fragment": "SiH3Cl", "formula": "SiH3Cl", "covered_by": "Si*, 12 in the cell, or 9.6 a nm²", "face": "tetragonal WSi₂(112)", "about": "Part of a network of reactions for the thermal atomic layer deposition of WSi2 on itself. The slab was cut from the crystal at rev-vdW-DF2's lattice (a = 3.226, c = 7.858 Å), and is 8.4 Å thick, with its lowest 57% of atoms held and Si outermost. In rev-vdW-DF2 it had the lowest surface energy of 19 endings of 9 low-index faces that aren't polar, each in its smallest cell, at chemical potentials midway between those of the film's equilibria with its two neighbouring solids. In rev-vdW-DF2's tests of this slab with Cl, CO and an adatom, a finer k-mesh than the energies' moved an energy of adsorption by up to 0.005 eV (0.3%), a wider cell (where the site was the same) by 0.04 eV (2.4%), and more held layers by 0.09 eV (5.5%), where the percentages are of those energies' mean size. Its outer atoms shift off their symmetric places, in patterns that lie within 0.02 eV a cell of one another. The film is taken to be this form of the crystal, though it may grow in another, or be amorphous.", "method": "Plane-wave PAW DFT in our DFT code. rev-vdW-DF2 made the structures and vibrations, from starts that learned potentials proposed, and r²SCAN+rVV10, optB88-vdW and RPBE are single points on those structures. optB88-vdW is close kin to rev-vdW-DF2, so their agreement shows little. RPBE has no dispersion, so it binds large fragments too weakly, to the slab and to each other. A star marks what is adsorbed. Energies are electronic, with no zero-point energy unless they say so. PET-MAD ran with D3 dispersion. The slab is W24Si60, with its lowest 48 atoms held, in a cell of 1.24 nm² by 27.5 Å, with a dipole correction. Its k-mesh is 2×2 shifted for structures and 3×3 for energies, which are extrapolated from a Gaussian smearing of 0.2 eV. Each energy had a search for lower electronic states. rev-vdW-DF2's also tested for a magnet, and the other methods have spin only where it found one. In a bond or a structure the slab's atoms are marked (s) and the layer's (l), and z is from the slab's highest atom under the layer alone. Atoms count as bonded within 1.22 times the sum of their covalent radii plus 0.1 Å, and hollows of different stacking aren't told apart. Wavenumbers are with the slab held still, so by the reduced mass the stretch of a bond to one of its atoms is too low, by up to about half where that atom is much the lighter. The layer is held still too, so the stretch of a heavy atom's bond to one of its light atoms can be several times too low. The layer serves as the surface. Its atoms stay near their places in the lowest arrangement found in which all touch the slab, and none of the slab's moves by over about 1.8 Å. Each energy is taken against that layer alone. Whatever the equation names is added to the whole layer. Whether such a layer would form, or last at a process's temperature, isn't tested here.", "the_layer_alone_in_rev-vdW-DF2": {"copies_by_their_bonds": {"Si to 1 Si": 4, "Si to 2 Si and 1 W": 3, "Si to 2 Si": 2, "Si to 3 Si and 1 W": 2, "Si to 1 Si and 1 W": 1}, "contacts_of_bonding_length_between_copies": {"Si–Si": 17}, "it_rebuilds_the_face": "It moves atoms of the slab by up to about 0.8 Å."}, "known_errors": ["Against 9 binding energies of H, O and small molecules on Ru, Rh and Ir, derived from measurements, the mean absolute error was 0.33 eV (29% of the mean size) in rev-vdW-DF2, 0.49 (43%) in r²SCAN+rVV10, 0.33 (29%) in optB88-vdW and 0.29 (25%) in RPBE. In rev-vdW-DF2, all of them were too strong. RPBE's error is mostly that of NH₃ and two alkanes, which it binds too weakly or not at all. In rev-vdW-DF2, 7 differences between them of over 0.2 eV (0.61 on average) were 25% off, and 100% had the right sign. So rev-vdW-DF2 missed our pass mark (0.2 eV and 25%, with differences under 50% off and 85% right in sign). Trends between faces are barely tested. No measured case had a halogen, a precursor or a large ligand, or was on Mo or a compound.", "That check is of clean faces. Among spectators only two values were checked, water's binding among O on Ru and CO's barrier to burning among O on Rh (with 0.44 of a layer, against the measured 0.5), and the mean absolute error was 0.18 eV (20% of the mean size) in rev-vdW-DF2, 0.33 (37%) in r²SCAN+rVV10, 0.18 (21%) in optB88-vdW and 0.27 (30%) in RPBE. These are too few for a pass.", "A lower arrangement may exist. A fragment that is no step's reactant has seldom had such a start.", "Of 161 random states and tops on covered faces, a search twice as long from another seed found one lower by over 0.1 eV for 29 (18%), by 1.12 eV at most, and only a higher one for 25. It found one for 1 of the 2 that had none.", "In 14 random cases with no spin in the narrower cells, VASP's r²SCAN+rVV10 gave the saddles' heights over their two ends within 0.008 eV of this program's on average (1.0% of their mean size), and 0.04 eV at worst."], "search": "The learned potential PET-MAD relaxed 40 starts, and then 16 changes to the lowest. The starts brought the free molecule down onto the layer, so a lower form may lie behind a barrier. Another learned potential relaxed the lowest again, with more starts. DFT relaxed 5 of the proposed structures.", "reaction": "SiH3Cl(g) → SiH3Cl*", "its_energy_eV": {"covered": {"rev-vdW-DF2": -0.57, "r²SCAN+rVV10": -0.57, "optB88-vdW": -0.64, "RPBE": 0.25, "range": "0.89 eV, 175% of their mean size (0.07 eV without RPBE)", "signs": "differ, but only by RPBE's"}, "clean": {"rev-vdW-DF2": -0.34, "r²SCAN+rVV10": -0.35, "optB88-vdW": -0.39, "RPBE": 0.14}}, "rise_from_the_clean_face_eV": {"rev-vdW-DF2": -0.24, "r²SCAN+rVV10": -0.23, "optB88-vdW": -0.25, "RPBE": 0.1, "range": "0.35 eV, 171% of their mean size (0.02 eV without RPBE)", "signs": "differ, but only by RPBE's"}, "in_rev-vdW-DF2": {"bonded": "no bond to the slab", "bonded_on_the_clean_face": "no bond to the slab", "bonds_to_the_slab_Å": "none, and the nearest contact is 2.78 Å", "own_bonds_Å": {"Si1–H2": 1.49, "Si1–H3": 1.49, "Si1–H4": 1.5, "Si1–Cl5": 2.09}, "bader_charge_e": -0.04, "bader_charges_e": {"Si1": 2.67, "H2": -0.64, "H3": -0.64, "H4": -0.66, "Cl5": -0.77}, "work_function_eV": {"the_layer_alone": 4.85, "with_it": 4.7}, "wavenumbers_cm-1": "33 41 56 58 85 201 494 616 626 881 884 907 2108 2181 2197", "structure_Å": "Si1 0.00 0.00 3.24; H2 -1.04 0.81 3.92; H3 0.56 -1.04 4.14; H4 -0.53 -0.61 1.98; Cl5 1.55 1.29 2.71"}, "run_times": ["a search for a fragment's layers with the learned potential PET-MAD (113 atoms): 3,032 s on 16 vCPUs (AMD EPYC).", "anneals by molecular dynamics, and relaxations with a learned potential, and not DFT (96 atoms): 96 s on one shared H100.", "relaxations with a learned potential, and not DFT, 2 runs (96 to 101 atoms): 2 to 16 s each on one shared H100.", "rev-vdW-DF2 relaxation of a slab in our DFT code, 9 runs (96 to 101 atoms): 116 to 333 s each on 16 vCPUs (AMD EPYC, Intel Xeon).", "rev-vdW-DF2 single point on a slab in our DFT code, with a search for lower electronic states, 4 runs (96 to 101 atoms): 27 to 336 s each on 16 vCPUs (AMD EPYC).", "a search for a fragment's poses with the learned potential PET-MAD (101 atoms): 474 s on 16 vCPUs (Intel Xeon).", "r²SCAN+rVV10 single point on a slab in our DFT code, with a search for lower electronic states, 2 runs (96 to 101 atoms): 169 to 176 s each on 16 vCPUs (AMD EPYC).", "optB88-vdW single point on a slab in our DFT code, with a search for lower electronic states, 2 runs (96 to 101 atoms): 40 to 52 s each on 16 vCPUs (AMD EPYC).", "RPBE single point on a slab in our DFT code, with a search for lower electronic states, 2 runs (96 to 101 atoms): 36 to 38 s each on 16 vCPUs (AMD EPYC).", "rev-vdW-DF2 force constants of an adsorbate by finite differences in our DFT code (101 atoms): 419 s on 16 vCPUs (AMD EPYC)."]}